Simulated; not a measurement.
{"formula": "K6MnTe4", "space_group": "P6_3mc", "property": "dielectric response", "method": {"name": "r²SCAN+rVV10 finite displacements for the vibrations and the Born charges, by forces and Berry phases, and HSE06 perturbation theory for the electronic permittivity, at 0 K, in its magnetic order", "program": "dft", "known_error": "In our tests of this method on magnetic insulators in which HSE06 gave a value, most of them with a U, the electronic permittivity was typically 5% from the measured one (12 crystals, whose mean errors reached 10%), and the static one typically 7% (15, many measured at room temperature, whose mean errors reached 21%)."}, "notes": ["Perturbation theory here doesn't take r²SCAN with spin, so the electronic permittivity is HSE06's, on the same structure.", "The indices and the reflectance, at normal incidence, hold well below the gap and above the vibrations, and the polarisability is by Clausius and Mossotti's relation. A single permittivity is a mean over directions, and the single index and the reflectance follow from the mean electronic permittivity. The principal indices are listed lowest first, and the birefringence is their spread.", "Tensors have x along a and y in the plane of a and b, and a Born tensor is that of the atom at its site's listed position, with a row for each direction of the field. An element's sites are numbered in the structure's order.", "The listed frequencies are harmonic, at Γ and transverse, with each degenerate set given once. Stability away from Γ wasn't calculated.", "The static permittivity is for a cell that keeps its shape, so it leaves out any part from a piezoelectric strain.", "The values leave out spin–orbit coupling.", "The remaining notes are on the crystal's structure and ground state.", "Without a U, the gap in r²SCAN+rVV10 of a compound with moments on an open d shell can be several times too narrow.", "r²SCAN+rVV10 can choose the wrong magnetic order, or give one to a crystal that really has none."], "structure": {"cell": {"a": 10.932, "c": 8.241}, "sites": [["K", "6c", 0.1481, 0.8519, 0], ["K", "6c", 0.4767, 0.5233, 0.3123], ["Mn", "2b", "1/3", "2/3", 0.6938], ["Te", "2b", "1/3", "2/3", 0.0299], ["Te", "6c", 0.194, 0.806, 0.5916]], "relaxed_in": "r²SCAN+rVV10", "starting_structure": "a measured one from the Crystallography Open Database"}, "values": {"static_permittivity": 6.65, "electronic_permittivity": 3.8, "ionic_permittivity": 2.86, "refractive_index": 1.95, "principal_refractive_indices": [1.939, 1.939, 1.968], "birefringence": 0.029, "reflectance_below_the_gap": 0.104, "electronic_polarisability_Å3_per_formula_unit": 49.1, "static_permittivity_tensor": [[6.43, 0, 0], [0, 6.43, 0], [0, 0, 7.11]], "electronic_permittivity_tensor": [[3.76, 0, 0], [0, 3.76, 0], [0, 0, 3.87]], "born_charges_e": [{"site": "K1", "mean": 1.03, "tensor": [[0.98, 0.15, -0.06], [0.15, 1.14, 0.04], [-0.15, 0.09, 0.98]]}, {"site": "K2", "mean": 1.03, "tensor": [[1.15, -0.27, -0.15], [-0.27, 0.84, 0.09], [-0.06, 0.04, 1.11]]}, {"site": "Mn", "mean": 1.51, "tensor": [[1.5, 0, 0], [0, 1.5, 0], [0, 0, 1.54]]}, {"site": "Te1", "mean": -1.9, "tensor": [[-1.6, 0, 0], [0, -1.6, 0], [0, 0, -2.5]]}, {"site": "Te2", "mean": -1.94, "tensor": [[-2.11, 0.16, -0.25], [0.16, -1.93, 0.14], [-0.21, 0.12, -1.77]]}], "infrared_active_frequencies_cm-1": [50, 63, 76, 77, 82, 84, 96, 96, 105, 110, 114, 115, 120, 123, 151, 169, 182], "permittivity_that_each_adds": [0.01, 0.0, 0.13, 0.01, 0.3, 0.0, 0.58, 0.04, 0.06, 0.16, 0.61, 0.3, 0.03, 0.14, 0.25, 0.11, 0.12], "other_optical_frequencies_cm-1": [41, 49, 50, 54, 57, 60, 73, 75, 82, 86, 94, 96, 99, 100, 106, 108, 111, 124, 131, 137, 141, 145, 149, 172, 173], "highest_polar_longitudinal_frequency_cm-1": 189}, "ground_state": {"method": "r²SCAN+rVV10", "program": "dft", "energy_above_hull_meV_per_atom": 0, "magnetic_order": "antiferromagnetic"}, "notes_on_the_results": {"notes": ["Of the 2.86 that the ions add to the mean permittivity, 0.61 comes from the vibration at 114 cm⁻¹ (kinetic energy 75% K and 22% Te), 0.58 from that at 96 cm⁻¹ (81% K and 19% Te) and 0.30 from that at 82 cm⁻¹ (70% K and 30% Te). The lowest vibration that adds 0.1 or more is at 76 cm⁻¹ (59% Te, 25% K and 17% Mn), and adds 0.13. The polar vibrations' mean frequency, weighted by what each adds and taken over inverse squares, is 106 cm⁻¹.", "The lowest optical vibration's kinetic energy is 68% Te and 30% K, and the highest one's 72% Mn and 18% Te.", "For comparison, the crystal was relaxed again and calculated wholly in PBEsol, with a U of 3.9 eV on Mn, without dispersion forces. Its volume there is 0.2% larger. Its gap on the k-mesh is then 1.86 eV. That gives a mean electronic permittivity of 4.19 and a static one of 7.56, with the lowest vibration at 38 cm⁻¹. That relaxation, and any run in PBEsol with phonons or Berry phases, count in this record's times, but not in its values.", "The remaining notes are on the crystal's structure and ground state.", "The spins lie 7.5 Å or more apart and hardly couple, so they would be paramagnetic at all but the lowest temperatures."]}, "run_times": {"this_property": ["r²SCAN+rVV10 finite-difference Γ-point phonons with their ground state (22 atoms, 36 k-points, spin-polarised): 21 min on 16 vCPUs (AMD EPYC).", "r²SCAN+rVV10 single point with Berry-phase polarisation, 17 runs (22 atoms, 36 k-points, spin-polarised): 27 to 59 s each on 16 vCPUs (AMD EPYC), summing to 13 min.", "HSE06 single point (22 atoms, 12 k-points, spin-polarised): 88 s on 16 vCPUs (AMD EPYC).", "HSE06 DFPT permittivity and Born charges with their ground state (22 atoms, 12 k-points, further k-points of its own for the field's response, spin-polarised): 28 min on 32 vCPUs (AMD EPYC).", "PBEsol+U single point (22 atoms, 3×3×3 k-mesh, spin-polarised): 46 s on 4 vCPUs (AMD EPYC).", "PBEsol+U relaxation, 2 runs (22 atoms, spin-polarised): 35 s (3×3×3 k-mesh, 6 steps) and 38 s (80 k-points, 2 steps) on 16 vCPUs (AMD EPYC).", "PBEsol+U single point with band energies, 2 runs (22 atoms, 80 k-points, spin-polarised): 34 s (bands at 5 k-points) and 60 s (bands at 33 k-points) on 16 vCPUs (AMD EPYC).", "PBEsol+U DFPT Γ-point phonons, permittivity and Born charges with their ground state (22 atoms, 36 k-points, further k-points of its own for the field's response, spin-polarised): 5.6 min on 16 vCPUs (AMD EPYC).", "Together these used 26 vCPU-hours."]}}